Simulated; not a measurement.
{"material": "amorphous SiO₂/largely crystalline HfO₂ with an oxide layer of 50% Ge and 50% Sr", "family": "dipole layers between amorphous silica and largely crystalline hafnia", "design": {"dopant": "Ge", "codopant": "Sr", "share": 50}, "added_cations_1e14_per_cm2": {"Ge": 3.63, "Sr": 3.63}, "method": "Learned potentials made this structure. NEP89 quenched the two films, and PET-MAD relaxed them, and then, with every mass set to 25 u, melted the middle of the stack at 5000 K, held it at 3200 K for 4.5 ps, cooled it to 1400 K in 9 ps and then to 100 K, and relaxed it. r²SCAN at 500 eV (PAW, Γ point, dipole correction) then relaxed it for up to 12 steps, towards 0.12 eV/Å. Atoms tagged 0 stayed where the potentials put them, and those tagged 2 moved as one body. The undoped stacks' and crystalline oxides' values were calculated beforehand in the DFT code, with the same PAW files. A threshold shift is the vacuum step of a blank, which is the same stack with a layer of HfO₂, less this stack's.", "check_against_measurements": "This method missed its check: for six elements, differences between mean shifts were 0.32 V off, where 0.25 was allowed and predicting no change gives 0.44. That supports a large change's direction, and not its size. The other quantities are unchecked. No measured shift was compared for Ge. Measured with Sr alone, in other stacks: the most negative of five caps of unknown dose (Kirsch et al., Applied Physics Letters, 2008), whose shifts were 0.25 to 0.6 V in size (Sivasubramani et al., VLSI Symposium 2007).", "limits": "There is no silicon channel, gate metal or fixed charge, and the layer was put at the interface by hand. The potentials have no explicit long-range electrostatics. PET-MAD's energies favour large dipoles more than r²SCAN's do, so it probably exaggerates differences between layers. The slab's free faces can set its gap. The melt's height is fixed by an assumed volume for each oxide, which the added thickness mostly repeats.", "note": "This is one small glass. Its step scatters from glass to glass by 0.6 to 1.2 V, depending on the layer, so only the mean of many is a prediction. A state's shares are as the DFT code divides it among the atoms, and another division would give other shares.", "zero_of_the_shifts": "The blank only adds HfO₂ to HfO₂, which should shift nothing, yet its vacuum step lies 0.26 ± 0.05 V from that of the stack with no layer, for an unknown cause. So the zero of these shifts is unsure by about that much, and those from the blank were mostly more negative than the measured ones.", "threshold_shift_of_all_cells_V": {"mean": -0.64, "standard_error": 0.074, "cells": 128, "mean_from_the_stack_with_no_layer": -0.375}, "r2SCAN": {"vacuum_step_hafnia_less_silica_eV": -2.047, "slab_gap_eV": 2.481, "highest_filled_state_shares": {"Si": 0.04, "O": 0.95, "Hf": 0.0, "Ge": 0.0, "Sr": 0.01}, "lowest_empty_state_shares": {"Si": 0.0, "O": 0.39, "Hf": 0.61, "Ge": 0.0, "Sr": 0.0}, "threshold_shift_V": 0.675, "largest_force_left_eV_per_angstrom": 0.098, "dopants": {"Ge": {"effective_coordination_number": 3.95, "oxygen_bond_angstrom": 1.75, "share_of_its_oxygens_on_Si": 0.33, "share_of_its_oxygens_on_Hf": 0.53}, "Sr": {"effective_coordination_number": 5.62, "oxygen_bond_angstrom": 2.551, "share_of_its_oxygens_on_Si": 0.57, "share_of_its_oxygens_on_Hf": 0.48}}, "Si_O_Si_bridges": 42, "oxygens_on_one_Si": 12, "O_O_bonds": 0}, "structure_from_the_learned_potentials": {"cell_angstrom": [10.5, 10.5, 29.0], "elements": "Si Si Si O Si O Si O O O O Si Si Si Si O O Si O Si Si O O Si O Si O O Si O O Si O Si O Si Si O Si Si Si O O O O O O O O Si O O O O Si O O O O O O O O O O O O O O O O O O Hf Hf O O O O O O O O O Hf O O O O O O O O Hf O O O Hf O Hf O O Hf O Hf Hf Hf O O O Hf O O Hf Hf O O Hf O O Hf Hf O O O Hf Hf O O Hf Hf O Hf O O O O Hf Hf O O Hf O O Ge Ge O Ge O O Sr O O O Sr O O Sr Sr O Ge O O O", "tags": "10111100011101110101110110100110100001000111000001010100100100000101011121111211211122212221211122121122112222222211222211212111121121211212122111111111111111111111", "positions_angstrom": [[2.843, 6.896, 11.218], [4.583, 10.281, 6.113], [5.609, 8.036, 10.814], [7.995, 4.016, 15.026], [1.12, 8.189, 14.964], [8.26, 3.724, 10.087], [7.96, 3.932, 8.499], [3.571, 0.845, 5.355], [2.392, 4.998, 7.617], [1.325, 4.0, 13.768], [5.917, 6.883, 9.684], [7.277, 9.227, 12.94], [2.43, 1.911, 5.872], [1.342, 9.506, 12.243], [2.978, 1.378, 11.503], [2.997, 0.854, 9.961], [4.439, 0.126, 7.716], [1.467, 4.139, 12.146], [9.932, 1.533, 7.371], [9.005, 4.77, 11.102], [7.217, 4.068, 13.584], [5.541, 9.514, 10.317], [4.771, 2.489, 8.894], [9.328, 10.074, 10.828], [4.291, 7.434, 11.738], [3.667, 1.329, 8.518], [3.133, 6.531, 9.681], [2.744, 3.464, 5.444], [8.448, 7.494, 6.67], [6.012, 10.14, 13.475], [2.518, 0.088, 12.412], [3.612, 7.319, 6.4], [2.341, 5.509, 11.917], [7.721, 10.218, 5.931], [0.664, 5.128, 5.751], [2.115, 6.365, 8.449], [6.062, 6.389, 8.139], [8.157, 4.752, 12.465], [2.249, 4.91, 5.992], [8.604, 1.15, 8.225], [9.87, 1.815, 5.768], [2.076, 2.743, 11.606], [9.568, 8.595, 10.271], [6.71, 2.567, 13.296], [9.361, 3.34, 5.43], [0.924, 1.578, 5.303], [7.606, 2.42, 8.04], [9.434, 7.773, 7.948], [8.337, 8.736, 5.629], [9.78, 7.243, 9.426], [4.711, 6.505, 7.278], [4.398, 1.708, 12.215], [7.852, 10.403, 7.544], [8.142, 10.174, 11.917], [9.651, 4.77, 6.174], [9.295, 4.494, 7.746], [0.696, 6.504, 9.216], [6.132, 10.405, 5.586], [3.072, 6.178, 5.344], [8.914, 6.165, 10.275], [4.128, 8.732, 5.814], [7.008, 7.414, 7.364], [8.808, 6.131, 5.839], [6.715, 4.896, 8.128], [2.352, 7.602, 7.41], [7.96, 8.615, 14.219], [8.712, 0.802, 5.188], [1.795, 8.124, 11.49], [2.51, 1.845, 7.499], [8.895, 0.732, 9.753], [6.687, 7.943, 12.079], [0.024, 4.342, 11.426], [8.693, 1.662, 23.739], [3.122, 6.904, 19.646], [8.752, 0.07, 19.663], [0.704, 9.063, 13.661], [4.631, 1.612, 20.171], [8.663, 3.413, 21.784], [2.129, 4.929, 19.539], [5.736, 5.304, 16.44], [1.008, 8.648, 23.812], [4.584, 8.712, 20.072], [4.812, 3.378, 18.259], [9.832, 6.849, 18.11], [4.817, 5.15, 22.268], [8.696, 8.654, 23.748], [8.66, 10.401, 21.792], [10.044, 10.37, 18.167], [5.937, 3.404, 21.972], [3.447, 1.655, 23.75], [8.666, 6.912, 21.783], [7.39, 1.701, 19.697], [0.693, 6.906, 21.983], [3.397, 3.318, 19.721], [10.086, 3.528, 18.144], [9.922, 5.174, 20.125], [3.448, 8.645, 23.739], [7.407, 6.903, 23.365], [2.241, 1.762, 19.187], [10.073, 5.158, 22.27], [1.485, 4.439, 16.524], [7.45, 3.288, 17.753], [7.401, 3.408, 23.364], [3.414, 6.884, 21.79], [8.597, 6.733, 19.689], [0.61, 8.618, 18.268], [10.073, 8.653, 22.281], [3.407, 10.407, 21.794], [3.408, 3.394, 21.785], [3.446, 5.141, 23.745], [10.073, 1.656, 22.277], [1.006, 1.656, 23.807], [1.003, 5.156, 23.802], [7.404, 10.405, 23.373], [5.65, 8.673, 18.311], [2.729, 8.426, 15.193], [0.685, 3.406, 21.986], [2.158, 10.402, 23.382], [6.257, 8.651, 23.796], [0.686, 10.403, 21.998], [8.708, 3.351, 19.574], [5.83, 5.276, 18.428], [6.252, 5.154, 23.794], [1.988, 8.779, 19.847], [8.693, 5.162, 23.735], [0.633, 5.24, 18.221], [5.969, 1.659, 18.293], [6.485, 1.524, 16.152], [7.413, 5.0, 19.7], [2.156, 6.898, 23.375], [5.165, 1.397, 14.094], [4.522, 6.868, 18.264], [4.816, 1.655, 22.274], [9.585, 8.617, 20.055], [6.254, 1.661, 23.797], [9.857, 1.69, 20.204], [7.217, 10.01, 18.376], [4.824, 8.649, 22.272], [3.179, 10.498, 19.587], [5.932, 10.405, 21.988], [5.048, 8.783, 16.39], [2.157, 3.402, 23.373], [5.939, 6.9, 21.974], [4.587, 5.174, 20.146], [3.495, 9.66, 16.246], [1.802, 5.165, 14.978], [4.645, 0.098, 18.153], [4.858, 4.625, 15.124], [3.481, 5.695, 14.804], [0.254, 8.704, 16.212], [6.16, 1.331, 10.495], [5.933, 5.094, 13.767], [4.33, 3.029, 15.009], [7.023, 7.204, 18.529], [0.914, 1.788, 17.023], [0.244, 10.425, 11.479], [3.705, 0.55, 15.273], [5.143, 7.576, 14.171], [8.503, 9.868, 16.084], [1.844, 6.961, 18.06], [7.914, 2.663, 16.135], [0.869, 6.608, 14.7], [2.31, 9.897, 17.574], [9.274, 1.648, 15.959]]}, "structure_after_r2SCAN": {"cell_angstrom": [10.5, 10.5, 29.0], "elements": "Si Si Si O Si O Si O O O O Si Si Si Si O O Si O Si Si O O Si O Si O O Si O O Si O Si O Si Si O Si Si Si O O O O O O O O Si O O O O Si O O O O O O O O O O O O O O O O O O Hf Hf O O O O O O O O O Hf O O O O O O O O Hf O O O Hf O Hf O O Hf O Hf Hf Hf O O O Hf O O Hf Hf O O Hf O O Hf Hf O O O Hf Hf O O Hf Hf O Hf O O O O Hf Hf O O Hf O O Ge Ge O Ge O O Sr O O O Sr O O Sr Sr O Ge O O O", "tags": "10111100011101110101110110100110100001000111000001010100100100000101011121111211211122212221211122121122112222222211222211212111121121211212122111111111111111111111", "positions_angstrom": [[2.918, 6.931, 11.198], [4.583, 10.281, 6.113], [5.662, 8.064, 10.79], [8.146, 3.99, 14.951], [1.303, 8.204, 14.861], [8.298, 3.727, 10.078], [7.96, 3.932, 8.499], [3.571, 0.845, 5.355], [2.392, 4.998, 7.617], [1.409, 4.007, 13.704], [5.942, 6.901, 9.674], [7.349, 9.234, 12.913], [2.43, 1.911, 5.872], [1.424, 9.559, 12.192], [3.039, 1.422, 11.48], [3.02, 0.839, 9.964], [4.439, 0.126, 7.716], [1.541, 4.182, 12.083], [9.932, 1.533, 7.371], [9.081, 4.782, 11.052], [7.354, 4.045, 13.524], [5.573, 9.552, 10.323], [4.771, 2.489, 8.894], [9.387, 10.096, 10.818], [4.369, 7.447, 11.724], [3.667, 1.329, 8.518], [3.16, 6.535, 9.662], [2.744, 3.464, 5.444], [8.448, 7.494, 6.67], [6.082, 10.144, 13.425], [2.559, 0.17, 12.43], [3.612, 7.319, 6.4], [2.407, 5.564, 11.924], [7.721, 10.218, 5.931], [0.664, 5.128, 5.751], [2.115, 6.365, 8.449], [6.062, 6.389, 8.139], [8.294, 4.763, 12.442], [2.249, 4.91, 5.992], [8.604, 1.15, 8.225], [9.87, 1.815, 5.768], [2.165, 2.803, 11.532], [9.586, 8.611, 10.274], [6.84, 2.548, 13.215], [9.361, 3.34, 5.43], [0.924, 1.578, 5.303], [7.606, 2.42, 8.04], [9.434, 7.773, 7.948], [8.337, 8.736, 5.629], [9.794, 7.265, 9.421], [4.711, 6.505, 7.278], [4.465, 1.744, 12.191], [7.852, 10.403, 7.544], [8.265, 10.2, 11.97], [9.651, 4.77, 6.174], [9.295, 4.494, 7.746], [0.713, 6.531, 9.23], [6.132, 10.405, 5.586], [3.072, 6.178, 5.344], [8.929, 6.18, 10.254], [4.128, 8.732, 5.814], [7.008, 7.414, 7.364], [8.808, 6.131, 5.839], [6.715, 4.896, 8.128], [2.352, 7.602, 7.41], [7.955, 8.566, 14.212], [8.712, 0.802, 5.188], [1.897, 8.187, 11.446], [2.51, 1.845, 7.499], [8.894, 0.738, 9.756], [6.781, 7.972, 12.016], [0.115, 4.38, 11.336], [8.995, 1.669, 23.64], [3.4, 6.905, 19.556], [9.04, 0.074, 19.56], [0.778, 9.096, 13.609], [4.926, 1.618, 20.08], [8.964, 3.42, 21.686], [2.433, 4.926, 19.435], [5.936, 5.334, 16.352], [1.31, 8.655, 23.714], [4.887, 8.729, 19.977], [5.111, 3.383, 18.178], [10.097, 6.84, 18.015], [5.119, 5.158, 22.17], [8.998, 8.662, 23.65], [8.962, 10.409, 21.694], [10.331, 10.385, 18.075], [6.239, 3.411, 21.874], [3.749, 1.662, 23.652], [8.967, 6.92, 21.685], [7.678, 1.696, 19.614], [0.994, 6.914, 21.885], [3.69, 3.311, 19.619], [10.391, 3.506, 18.067], [10.214, 5.185, 20.033], [3.75, 8.653, 23.64], [7.708, 6.911, 23.266], [2.548, 1.763, 19.071], [10.374, 5.166, 22.172], [1.699, 4.47, 16.426], [7.742, 3.25, 17.658], [7.703, 3.415, 23.266], [3.715, 6.891, 21.692], [8.872, 6.732, 19.586], [0.876, 8.613, 18.205], [10.375, 8.661, 22.183], [3.709, 10.414, 21.696], [3.71, 3.402, 21.686], [3.748, 5.149, 23.646], [10.375, 1.663, 22.178], [1.308, 1.664, 23.709], [1.305, 5.163, 23.704], [7.706, 10.413, 23.274], [5.912, 8.683, 18.194], [2.914, 8.452, 15.035], [0.987, 3.413, 21.888], [2.459, 10.409, 23.284], [6.559, 8.659, 23.698], [0.988, 10.41, 21.9], [9.0, 3.339, 19.468], [6.109, 5.296, 18.336], [6.554, 5.162, 23.696], [2.272, 8.774, 19.783], [8.995, 5.17, 23.637], [0.906, 5.241, 18.146], [6.254, 1.647, 18.208], [6.712, 1.498, 16.063], [7.712, 4.996, 19.578], [2.458, 6.905, 23.277], [5.288, 1.411, 14.03], [4.788, 6.883, 18.175], [5.118, 1.663, 22.176], [9.879, 8.62, 19.959], [6.556, 1.668, 23.699], [10.148, 1.686, 20.113], [7.496, 10.012, 18.275], [5.126, 8.657, 22.174], [3.466, 10.496, 19.498], [6.234, 10.412, 21.89], [5.238, 8.775, 16.292], [2.459, 3.409, 23.275], [6.24, 6.907, 21.876], [4.89, 5.181, 20.053], [3.694, 9.637, 16.129], [1.962, 5.181, 14.868], [4.924, 0.094, 18.073], [5.018, 4.617, 15.082], [3.647, 5.685, 14.73], [0.501, 8.702, 16.155], [6.199, 1.374, 10.441], [6.062, 5.055, 13.698], [4.492, 3.019, 15.027], [7.29, 7.213, 18.448], [1.191, 1.783, 16.871], [0.33, 10.457, 11.398], [3.843, 0.581, 15.235], [5.349, 7.516, 14.127], [8.78, 9.839, 15.973], [2.111, 6.964, 17.987], [8.145, 2.621, 16.027], [1.042, 6.63, 14.586], [2.584, 9.851, 17.51], [9.523, 1.634, 15.83]]}, "run_times": ["melt and quench of 2 cells with the learned potential PET-MAD, 64 runs (164 atoms): 3,518 to 6,139 s each on 4 vCPUs (AMD EPYC).", "r²SCAN relaxation, 128 runs (164 atoms): 112 to 991 s each on 16 vCPUs (AMD EPYC, Intel Xeon).", "HSE06 single point, 4 runs (164 atoms): 433 to 729 s each on 16 vCPUs (AMD EPYC, Intel Xeon)."]}